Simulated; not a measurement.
{"formula": "YAuBi2", "space_group": "I4/mmm", "property": "orbital make-up of the electronic states", "method": {"name": "r²SCAN+rVV10, with Löwdin's projections of the states", "program": "our DFT code", "known_error": "In our tests on 61 crystals, our DFT code and VASP agreed within 0.05 eV on a centre and 1 point on a share nine times in ten, but another choice of orbitals often changes a share by 10 to 60% of itself, and typically moves a centre by 0.1 eV, or by 0.3 for an early metal's d and 0.7 for a metal's p."}, "notes": ["Our DFT code projects the states on free atoms' orbitals, made orthogonal by Löwdin's method, and our own script averages over energy, so counts and shares are approximate.", "A shell's centre is the mean energy of the middle 80% of its filled states, over all its element's atoms, and its marks are the means around their 10% and 90% points. Its count includes its share of the bonds, so a formally empty shell has one too.", "Energies are from the Fermi level, and states are counted down to −12 eV, or −17 for Y 4d, Bi 6s and Bi 6p. A shell may have gaps between its marks, so its centre is a mean and needn't be a level. Weight in a distant band can pull a mark far out, and the centre too.", "Densities of states are of both spins, and are converged to about 5%, except beside narrow peaks and in dips. Those at the Fermi level are averaged over about 0.1 eV, so beside a steep edge they take in its tail.", "The rest of the states lies in shells that aren't named, such as most elements' outer s, or in no orbital, as between the atoms. Most metals' empty p shells aren't projected on, so their neighbours' counts and shares take in part of that weight.", "The d shell of Y is wide enough to take in part of the neighbours' states, so its weight in the filled states and at the Fermi level can be too high.", "These states are calculated without spin–orbit coupling, which would split Au 5d and Bi 6p."], "values": {"filled_shells": {"Y 4d": {"electrons_per_atom": 2.1, "centre_eV": -2.7, "lower_mark_eV": null, "upper_mark_eV": -0.5}, "Au 5d": {"electrons_per_atom": 9.7, "centre_eV": -4.86, "lower_mark_eV": -5.8, "upper_mark_eV": -3.3}, "Bi 6s": {"electrons_per_atom": 1.8, "centre_eV": -11.11, "lower_mark_eV": -12.5, "upper_mark_eV": -5.7}, "Bi 6p": {"electrons_per_atom": 3.4, "centre_eV": -3.02, "lower_mark_eV": -6.3, "upper_mark_eV": -0.7}}, "states_at_the_fermi_level_per_eV_per_atom": 0.38, "mean_states_per_eV_per_atom_in_ranges_from_the_fermi_level": {"−1.5 to 0 eV": 0.47, "−0.3 to 0 eV": 0.5, "0 to 0.3 eV": 0.27, "0 to 1.5 eV": 0.38}, "shares_at_the_fermi_level_percent": {"Bi 6p": 57, "Y 4d": 25, "Au 5d": 4, "Bi 6s": 4, "the rest": 9}, "states_at_the_fermi_level_per_eV_per_atom_of_its_element": {"Y 4d": 0.38, "Au 5d": 0.065, "Bi 6s": 0.032, "Bi 6p": 0.44}}, "structure": {"cell": {"a": 4.577, "c": 19.734}, "sites": [["Y", "4e", 0, 0, 0.1369], ["Au", "4d", 0, 0.5, 0.25], ["Bi", "4c", 0, 0.5, 0], ["Bi", "4e", 0, 0, 0.3466]], "relaxed_in": "r²SCAN+rVV10", "starting_structure": "a calculated one from the Alexandria database"}, "ground_state": {"method": "r²SCAN+rVV10", "program": "our DFT code", "energy_above_hull_meV_per_atom": 85, "magnetic_order": "none"}, "notes_on_the_results": {"notes": ["Part of Y 4d lies far down, among the s bands, which pull its lower mark down to −8.5 eV, so that isn't given as a value.", "Within 1.5 eV of the Fermi level the density of states, per eV and atom and averaged over about 0.1 eV, is highest (0.85) at the upper end of that range. Within 1.5 eV of the Fermi level it is lowest (0.22) at +0.30 eV.", "The remaining notes are on the crystal's structure and ground state.", "Another structure of this formula, one built by analogy in space group P4/nmm, lies 22 meV per atom below the crystal."]}, "run_times": {"this_property": ["Our DFT code, r²SCAN+rVV10 single point with density of states (8 atoms, 8×8×8 k-mesh, 15×15×15 k-mesh for the density of states): 35 s on 16 vCPUs (Intel Xeon)."]}}